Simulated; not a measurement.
{"formula": "SnGe7", "space_group": "P-43m", "property": "core-level shift in X-ray photoemission", "of": {"line": "Sn 3d", "reference": "white tin, in space group 141"}, "method": {"name": "r²SCAN without spin–orbit coupling, with a core electron taken out of one atom in a supercell of 32 atoms, and the valence electrons relaxed (ΔSCF). Our own script subtracts the reference crystal's result", "program": "VASP 6.6.1", "known_error": "In our tests on 43 lines of metals it missed the measured shifts by 0.3 eV on average, and Pd's and Pt's in intermetallics were about 0.6 too high."}, "notes": ["A positive shift is a higher binding energy than the reference's. The initial-state part is from the level's depth in the ground state, and the screening part is positive where the hole is screened less well than in the reference. Satellites, vibrations and surfaces are left out.", "The level's depth is from the crystal's own cell, and the screening part from two runs of the supercell with the same settings, with the hole and without. There the hole's atom is a species of its own, and the others may have softer PAW files.", "The reference was calculated at its measured structure.", "The remaining notes are on the crystal's structure and ground state.", "r²SCAN puts grey tin, the reference for Sn, about 0.1 eV per atom too far below white tin, the metal (against the real difference in Mehl et al., arXiv:2010.07168). So a metal's formation energy can be about 0.1 eV too high for each Sn atom, as our fit to measured intermetallics also finds, with a wide scatter. That changes its energy above the hull only where elemental Sn is a competing phase."], "caution": "Some of these results are doubtful; see the notes after them.", "structure": {"cell": {"a": 5.795}, "sites": [["Sn", "1a", 0, 0, 0], ["Ge", "3c", 0, 0.5, 0.5], ["Ge", "4e", 0.2584, 0.2584, 0.2584]], "relaxed_in": "r²SCAN", "starting_structure": "an ordered model of a disordered alloy, made by putting other elements into a structure from the Materials Project or the Crystallography Open Database and relaxing it with the learned potential PET-OMat"}, "values": {"binding_energy_from_the_fermi_level_eV": 485.16, "binding_energy_shift_eV": 0.26, "initial_state_part_eV": -0.03, "screening_part_eV": 0.28, "counted_from": "the Fermi level", "reference_counted_from": "the Fermi level"}, "ground_state": {"method": "r²SCAN", "program": "our DFT code", "energy_above_hull_meV_per_atom": 35, "magnetic_order": "none"}, "notes_on_the_results": {"notes": ["The crystal has too few states at the Fermi level to take the hole's electron, so the supercell is left charged, with no correction for that. The energies may be too low by 0.1 to 0.3 eV.", "The remaining notes are on the crystal's structure and ground state.", "The ground state's bands, in r²SCAN, touch or overlap only slightly, and that functional can close a real gap."]}, "run_times": {"this_property": ["VASP, r²SCAN ground state with its core levels, 2 runs: 51 s (2 atoms, 4,320 k-points) and 1.8 min (8 atoms, 500 k-points) on 16 vCPUs (AMD EPYC).", "VASP, r²SCAN ΔSCF core-level binding energy from a ground state and a core-hole run, 3 runs (32 atoms, 3×3×3 k-mesh): 76 s to 2.8 min each on 16 vCPUs (AMD EPYC), summing to 5.3 min.", "Together these used 2.1 vCPU-hours.", "Its runs, timed or not, include those on its reference."]}}